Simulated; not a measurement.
{"formula": "MoTe2", "space_group": "P-6m2", "property": "one free layer's structure and bands, and the energy to peel it off the crystal", "method": {"name": "r²SCAN+rVV10, with HSE06 for the gap that is marked so", "program": "dft", "known_error": "In our tests its exfoliation energies lay within the wide scatter of measurements for three crystals and 35% under the one measurement for a fourth, the gaps of 11 monolayers were on average a fifth narrower than tunnelling spectra give on a substrate (which itself narrows them), and the ionisation energies of three dichalcogenides were within 0.15 eV of the usual values on a substrate, so that with the narrow gaps their affinities came out 0.4 to 0.6 eV too large, while wide-gap BN's ionisation energy was 1.5 eV too small. Those tests were all without HSE06."}, "notes": ["The layer's other figures leave out spin–orbit coupling.", "The shortest contact between the crystal's layers is Te–Te.", "The layer was relaxed with about 14 Å of vacuum between its images, keeping its symmetry, and wasn't tested for distortions or unstable vibrations. Its cell is converged to about 0.3% by its stress, with any steps made between relaxations in fixed cells.", "The space group and the ground state are the bulk crystal's, as are the sizes of the errors in the later notes, though their warnings about the method hold for the layer too.", "The remaining notes are on the crystal's structure and ground state.", "Without spin–orbit coupling, a narrow gap in r²SCAN+rVV10 of a compound of Sb, Te, Hg or Tl can be too wide as well as too narrow."], "caution": "Some of these results are doubtful; see the notes after them.", "structure": {"free_layer": {"layer_group_in_its_standard_setting": "p-6m2", "cell": {"a": 3.539, "b": 3.539, "gamma": 120.0}, "columns": ["element", "x", "y", "height_Å"], "atoms": [["Mo", 0.0, 0.0, 0.0], ["Te", 0.6667, 0.3333, -1.794], ["Te", 0.6667, 0.3333, 1.794]], "relaxed_in": "r²SCAN+rVV10"}, "bulk_crystal": {"cell": {"a": 3.547, "c": 28.715}, "sites": [["Mo", "1a", 0, 0, 0], ["Mo", "1d", "1/3", "2/3", 0.5], ["Mo", "2g", 0, 0, 0.2523], ["Te", "2g", 0, 0, 0.4376], ["Te", "2h", "1/3", "2/3", 0.0624], ["Te", "2i", "2/3", "1/3", 0.1899], ["Te", "2i", "2/3", "1/3", 0.3147]], "relaxed_in": "r²SCAN+rVV10", "starting_structure": "a calculated one from the Open Quantum Materials Database"}}, "values": {"exfoliation_energy_meV_per_Å2": 20.8, "exfoliation_energy_meV_per_atom": 76, "exfoliation_energy_from_a_better_stacking_meV_per_Å2": 22.5, "layer_band_gap_eV": 1.17, "layer_gap_is_direct": true, "layer_valence_top_at": "K", "layer_conduction_bottom_at": "K", "layer_band_gap_hse06_eV": 1.51, "layer_band_gap_with_spin_orbit_eV": 1.04, "layer_ionisation_energy_eV": 5.08, "layer_electron_affinity_eV": 3.9, "layer_magnetic_order": "none", "layer_thickness_between_outermost_nuclei_Å": 3.59, "layer_strain_when_freed_percent": -0.2, "layer_spacing_in_the_crystal_Å": 7.18, "shortest_contact_between_layers_Å": 4.08}, "ground_state": {"method": "r²SCAN+rVV10", "program": "dft", "energy_above_hull_meV_per_atom": 8, "magnetic_order": "none"}, "notes_on_the_results": {"notes": ["By an estimate from runs of rigid layers, the crystal would gain 1.7 meV/Å² by sliding its layers to another stacking.", "Where the edges lie is less sure than the gap, since other valleys may come close.", "In HSE06, by the DFT code, at the same positions and without spin–orbit coupling, the layer's gap is 1.51 eV, direct or nearly so. The crystal's gap in HSE06 is 1.27 eV.", "In the DFT code's r²SCAN+rVV10, the layer's gap is 1.04 eV with spin–orbit coupling and 1.17 eV without.", "The remaining notes are on the crystal's structure and ground state.", "The crystal lies 8 meV per atom above another structure of this formula, a measured one (COD 9009147) in space group P6_3/mmc."]}, "run_times": {"this_property": ["r²SCAN+rVV10 single point, 10 runs: from 4 s (3 atoms, 81 k-points, cell with vacuum) to 35 s (12 atoms, 162 k-points) on 4 vCPUs (AMD EPYC), summing to 2.6 min.", "r²SCAN+rVV10 single point, 2 runs (12 atoms, 162 k-points): 14 to 19 s each on 16 vCPUs (AMD EPYC).", "r²SCAN+rVV10 relaxation in a fixed cell, 9 runs (3 atoms, 81 k-points, cell with vacuum): from 5 s to 8 s (both of those: 2 steps) on 4 vCPUs (AMD EPYC), summing to 66 s.", "r²SCAN+rVV10 single point with band energies, 4 runs (3 atoms, 49 k-points, cell with vacuum): from 5 s (bands at 11 k-points) to 8 s (bands at 53 k-points) on 4 vCPUs (AMD EPYC), summing to 27 s.", "HSE06 single point with band energies, 2 runs: 19 s (3 atoms, 128 k-points, bands at 4 k-points, cell with vacuum) and 49 s (12 atoms, 64 k-points, bands at 2 k-points) on 16 vCPUs (AMD EPYC).", "HSE06 single point (12 atoms, 64 k-points): 38 s on 16 vCPUs (AMD EPYC).", "r²SCAN+rVV10+SOC single point with band energies (3 atoms, 72 k-points, bands at 11 k-points, cell with vacuum): 10 s on 4 vCPUs (AMD EPYC).", "r²SCAN+rVV10+SOC single point with band energies (3 atoms, 72 k-points, with a search for the band edges over many further k-points, cell with vacuum): 7 s on 16 vCPUs (AMD EPYC).", "Together these used 56 vCPU-minutes."]}}